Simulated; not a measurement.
{"formula": "La8As4PSe3", "space_group": "R-3m", "property": "electric field gradients and quadrupole couplings", "method": {"name": "r²SCAN+rVV10", "program": "dft", "known_error": "In our tests on 74 crystals, 83 quadrupole couplings of various elements lay typically 10% from the measured ones, and within 25% four times in five, though small ones can be far off."}, "notes": ["The gradients are for atoms at rest. Vzz is the tensor's principal value of largest size. A coupling is the size of eQVzz/h, for the isotope's tabulated quadrupole moment Q (Stone, IAEA, INDC(NDS)-0833, 2021). A site's number counts its element's sites in the structure's order."], "caution": "Some of these results are doubtful; see the notes after them.", "structure": {"cell": {"a": 8.662, "c": 21.181}, "sites": [["La", "6c", 0, 0, 0.2529], ["La", "18h", 0.1635, 0.8365, 0.5843], ["As", "3a", 0, 0, 0], ["As", "9e", 0.5, 0, 0], ["P", "3b", 0, 0, 0.5], ["Se", "9d", 0.5, 0, 0.5]], "relaxed_in": "r²SCAN+rVV10", "starting_structure": "a calculated one from the Alexandria database"}, "values": {"sites": {"La1": {"Vzz_1e21_V_per_m2": 0.48, "asymmetry": 0.0, "isotope": "139La", "quadrupole_coupling_size_MHz": 2.41, "highest_NQR_line_MHz": 0.517}, "La2": {"Vzz_1e21_V_per_m2": -3.79, "asymmetry": 0.11, "isotope": "139La", "quadrupole_coupling_size_MHz": 18.9, "highest_NQR_line_MHz": 4.04}, "As1": {"Vzz_1e21_V_per_m2": 1.17, "asymmetry": 0.0, "Vzz_axis": "along c", "isotope": "75As", "quadrupole_coupling_size_MHz": 8.76, "highest_NQR_line_MHz": 4.38}, "As2": {"Vzz_1e21_V_per_m2": 0.94, "asymmetry": 0.35, "Vzz_axis": "at 36° to its shortest bond (to La)", "isotope": "75As", "quadrupole_coupling_size_MHz": 7.1, "highest_NQR_line_MHz": 3.62}, "P": {"Vzz_1e21_V_per_m2": -0.46, "asymmetry": 0.0}, "Se": {"Vzz_1e21_V_per_m2": 1.21, "asymmetry": 0.72}}}, "ground_state": {"method": "r²SCAN+rVV10", "program": "dft", "energy_above_hull_meV_per_atom": 6, "magnetic_order": "none"}, "notes_on_the_results": {"notes": ["At As2, a coarser mesh of k-points changes the gradient by 8%.", "By Löwdin's projections, As1's p orbital along the axis of Vzz holds 1.33 electrons, and the two across it 1.32 each on average; As2's p orbital along the axis of Vzz holds 1.32 electrons, and the two across it 1.31 each on average. These counts move charge from anions to cations, so they compare only between sites with like neighbours, and to about 0.03 electron. In our tests an imbalance of under 0.2 electron followed the gradient poorly.", "At La1, La2, P and Se, a coarser mesh of k-points may change the gradient by up to a quarter, or by 0.04 × 10²¹ V/m² where it is small."]}, "run_times": {"this_property": ["r²SCAN+rVV10 single point with electric field gradients, 2 runs (16 atoms): 22 s (6×6×6 k-mesh) and 23 s (432 k-points) on 16 vCPUs.", "r²SCAN+rVV10 single point (16 atoms, 8×8×8 k-mesh): 62 s on 16 vCPUs (AMD EPYC).", "Together these used 29 vCPU-minutes."]}}